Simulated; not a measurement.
{"step": "Hf(CH3O)(MeCp)2(NH2)* → Hf(CH3O)(MeCp)2(NH)* + H*", "abbreviations": {"MeCp": "methylcyclopentadienyl, C6H7"}, "face": "HfN(100)", "about": "Part of a network of reactions for the thermal atomic layer deposition of HfN on itself. The slab was cut from the crystal at rev-vdW-DF2's lattice (a = 4.529 Å), and is 6.9 Å thick, with its lowest 50% of atoms held and Hf and N outermost. In rev-vdW-DF2 it had the lowest surface energy of 6 endings with the film's own formula, of 6 low-index faces that aren't polar, each in its smallest cell. In rev-vdW-DF2's tests of this slab with Cl, CO and an adatom, a finer k-mesh than the energies' moved an energy of adsorption by up to 0.02 eV (1.1%), a wider cell (where the site was the same) by 0.01 eV (0.6%), and more held layers by 0.07 eV (3.0%), where the percentages are of those energies' mean size. Its low work function can bring the program's warning of density in the vacuum, but 7.5 Å more vacuum moved the energies of NH₃, NH₂ and Br by at most 0.001 eV (0.1% of their binding). Vibrations are taken on a rigid slab, so by the reduced mass the stretch of a bond to one of its N, other than H's, can be a quarter or more too low.", "method": "Plane-wave PAW DFT in our DFT code. rev-vdW-DF2 made the structures and vibrations, from starts that learned potentials proposed, and r²SCAN+rVV10, optB88-vdW and RPBE are single points on those structures. optB88-vdW is close kin to rev-vdW-DF2, so their agreement shows little, and RPBE has no dispersion, so it binds large fragments too weakly. A star marks what is adsorbed. Each fragment is alone in its cell on a clean face, where a film that grows is crowded and rough. Energies are electronic, with no zero-point energy unless they say so. The slab is Hf60N60, with its lowest 60 atoms held, in a cell of 1.54 nm² by 27.5 Å, with a dipole correction. Its k-mesh is 2×2 shifted for structures and 3×3 shifted for energies, which are extrapolated from a Gaussian smearing of 0.2 eV. Each energy had a search for lower electronic states. rev-vdW-DF2's also tested for a magnet, and the other methods have spin only where it found one. Wavenumbers are with the slab held still, so by the reduced mass the stretch of a bond to one of its atoms is too low, by up to about half where that atom is much the lighter. Reactants and products are each at their lowest found, and apart, from runs that aren't among those timed here. Atoms count as bonded within 1.22 times the sum of their covalent radii plus 0.1 Å, and hollows of different stacking aren't told apart.", "search": "The learned potential PET-MAD began 18 scans and 40 guesses with the bonds half made, and refined the lowest, which it also tried at 24 other places. Another learned potential climbed from 32 copies of the lowest tops. DFT tried 3 of the lowest paths, and a lower one may exist. Moves between sites and conformers are taken to be faster than the step. One calculator jumped between all these structures, which is the likely cause of any warning on its trajectory's energy.", "known_errors": ["Against 15 barriers of small molecules on Ru, Rh, Ir and NiAl, derived from measurements (three are those of functionals that match molecular beams, one of them RPBE), the mean absolute error was 0.41 eV (46% of the mean size) in rev-vdW-DF2, 0.50 (55%) in r²SCAN+rVV10, 0.35 (39%) in optB88-vdW and 0.16 (18%) in RPBE. On average rev-vdW-DF2 put the 7 from the gas 0.56 eV (77%) too low, the 5 splittings on the surface 0.29 eV (31%) too low and the 3 recombinations 0.28 eV (22%) too high. In rev-vdW-DF2, 29 differences between them of over 0.2 eV (0.87 on average) were 58% off, and 86% had the right sign. So rev-vdW-DF2 missed our pass mark (0.2 eV and 25%, with differences under 50% off and 85% right in sign). RPBE met it. Trends between faces are barely tested. No measured case had a halogen, a precursor or a large ligand, or was on Mo or a silicide.", "In all 26 whole reactions that were checked against tabulated enthalpies (of metal halides, carbonyls and RuO₄), all four methods put the way from the gaseous precursor to the film too far uphill, by a mean 1.6 to 1.9 eV a molecule (47% to 57% of the mean size). Their spread doesn't show this error, and how it's shared among the steps is unknown.", "A random 162 steps were searched again on PET-MAD alone, about three times as hard and from another seed. In rev-vdW-DF2 its top was over 0.1 eV lower (about 14% of a typical barrier) in 24, and that much higher in 11. Only 10 of the lower ones were converged saddles that lead to the products, and those were at most 0.5 eV lower.", "As a test of the program alone, VASP made r²SCAN+rVV10 single points on the same structures for 1099 steps of smaller fragments without spin. Its barriers differed from our DFT code's by a mean 0.004 eV (0.6% of their mean size), and by at most 0.03."], "outcome": "The top is a saddle that was converged on DFT's forces, with a negative curvature along its mode. DFT relaxations from its two sides gave the structures before and after it. Those could stop at 0.05 eV/Å, so either may be a shelf and no true minimum.", "top_above_the_reactants_eV": {"rev-vdW-DF2": 1.29, "r²SCAN+rVV10": 1.32, "optB88-vdW": 1.35, "RPBE": 1.36, "range": "0.07 eV, 5% of their mean size (0.06 eV without RPBE)"}, "reaction_energy_eV": {"r²SCAN+rVV10": -0.18, "optB88-vdW": -0.08, "RPBE": -0.03, "signs": "differ"}, "rates": {"about": "By transition-state theory, at kT/h over the highest in free energy of the top and the two sides, with no tunnelling, diffusion or count of equivalent paths. Where two fragments meet, a constant is per site, and is to be multiplied by both coverages. The adsorbate's atoms vibrate harmonically on a rigid slab, with imaginary modes and those under 50 cm⁻¹ raised to that, which understates the entropy of what is loosely bound.", "°C": [200, 300, 400], "forward": {"rev-vdW-DF2_zero_point_change_to_the_top_eV": -0.17, "rev-vdW-DF2_prefactor_over_the_top_at_300_°C_per_s": "4.6e+12", "log10_rate_constant_per_s": {"rev-vdW-DF2": [0.6, 2.7, 4.2], "r²SCAN+rVV10": [0.3, 2.5, 4.0], "optB88-vdW": [0.0, 2.2, 3.8], "RPBE": [-0.1, 2.2, 3.8], "range": [0.7, 0.5, 0.4], "range_without_RPBE": [0.6, 0.5, 0.4]}}, "backward": {"rev-vdW-DF2_zero_point_change_to_the_top_eV": 0.03, "rev-vdW-DF2_prefactor_over_the_top_at_300_°C_per_s": "1.5e+12", "log10_rate_constant_per_s": {"rev-vdW-DF2": [-0.9, 1.4, 2.9], "r²SCAN+rVV10": [-4.1, -1.3, 0.7], "optB88-vdW": [-3.4, -0.7, 1.2], "RPBE": [-2.9, -0.3, 1.6], "range": [3.2, 2.7, 2.2], "range_without_RPBE": [3.2, 2.7, 2.2]}}}, "in_rev-vdW-DF2": {"apart": {"Hf(CH3O)(MeCp)2(NH2)*": "Hf to 4 Hf and 1 N; C to 1 Hf (×2); O to 1 Hf; N to 1 Hf", "Hf(CH3O)(MeCp)2(NH)*": "Hf to 4 Hf and 1 N; C to 1 Hf (×2); O to 1 Hf; N to 1 Hf", "H*": "H to 1 Hf"}, "along_the_path": {"before": {"eV_against_the_top_on_the_structures_mesh": -1.3, "parting_N33–H35_Å": 1.03, "bonded": "Hf to 4 Hf and 1 N; C to 1 Hf (×2); O to 1 Hf; N to 1 Hf"}, "top": {"eV_against_the_top_on_the_structures_mesh": 0.0, "parting_N33–H35_Å": 1.49, "bonded": "Hf to 4 Hf and 1 N; C to 1 Hf (×2); O to 1 Hf; N to 1 Hf; H to 1 Hf and 1 N"}, "after": {"eV_against_the_top_on_the_structures_mesh": -0.12, "parting_N33–H35_Å": 2.02, "bonded": "Hf to 4 Hf and 1 N; C to 1 Hf (×2); O to 1 Hf; N to 1 Hf; H to 1 N"}}, "at_the_top": {"bonds_to_the_slab_Å": {"Hf1–N(s)": [2.22], "Hf1–Hf(s)": [3.21, 3.28, 3.34, 3.38], "C11–Hf(s)": [2.67], "C20–Hf(s)": [2.76], "O32–Hf(s)": [2.15], "N33–Hf(s)": [2.15], "H35–N(s)": [1.23], "H35–Hf(s)": [2.19]}, "own_bonds_Å": {"C2–C6": 1.5, "C6–C7": 1.4, "C7–C9": 1.4, "Hf1–C11": 2.84, "C9–C11": 1.44, "Hf1–C13": 2.45, "C6–C13": 1.43, "C11–C13": 1.46, "Hf1–C19": 2.62, "C15–C19": 1.49, "Hf1–C20": 2.49, "C19–C20": 1.44, "Hf1–C22": 2.52, "C20–C22": 1.44, "Hf1–C24": 2.58, "C22–C24": 1.4, "Hf1–C26": 2.63, "C19–C26": 1.41, "C24–C26": 1.43, "Hf1–O32": 2.22, "C28–O32": 1.41, "Hf1–N33": 2.09}, "bader_charge_e": -0.69, "bader_charges_e": {"Hf1": 2.08, "C2": 0.03, "C6": -0.02, "C7": -0.06, "C9": -0.1, "C11": -0.3, "C13": -0.25, "C15": 0.03, "C19": -0.09, "C20": -0.33, "C22": -0.14, "C24": -0.13, "C26": -0.14, "C28": 0.51, "O32": -1.23, "N33": -1.43}, "work_function_eV": {"clean": 2.87, "with_it": 2.75}, "d_band_centre_of_the_bonded_atoms_when_clean_eV": 1.44, "largest_move_of_a_slab_atom_Å": 0.19, "wavenumbers_cm-1": "1141i 56 62 68 83 90 107 112 117 125 129 149 152 156 160 165 178 212 221 232 250 273 300 308 317 335 346 354 395 497 524 557 590 591 602 608 625 629 664 680 707 725 768 799 801 838 860 861 886 915 937 955 973 981 989 1007 1011 1018 1029 1035 1040 1072 1119 1126 1147 1193 1197 1206 1223 1303 1330 1339 1352 1357 1382 1392 1402 1406 1413 1423 1432 1435 1440 1443 1453 1474 1480 2859 2917 2918 2923 2937 2949 2961 2965 2996 3011 3013 3038 3080 3097 3115 3130 3164 3393", "structure_Å": "Hf1 0.00 0.00 2.31; C2 2.12 0.83 5.81; H3 1.13 0.61 6.25; H4 2.67 1.46 6.53; H5 2.67 -0.11 5.74; C6 2.00 1.53 4.49; C7 3.06 2.11 3.79; H8 4.11 2.06 4.08; C9 2.56 2.80 2.68; H10 3.11 3.53 2.08; C11 1.14 2.58 2.60; H12 0.44 3.32 2.19; C13 0.79 1.79 3.78; H14 -0.17 1.88 4.29; C15 -3.41 -0.81 3.49; H16 -4.05 -1.69 3.63; H17 -3.65 -0.37 2.51; H18 -3.67 -0.08 4.27; C19 -1.96 -1.20 3.57; C20 -1.29 -2.10 2.67; H21 -1.82 -2.80 2.00; C22 0.02 -2.35 3.21; H23 0.77 -3.00 2.77; C24 0.18 -1.55 4.35; H25 1.07 -1.48 4.96; C26 -1.04 -0.84 4.57; H27 -1.25 -0.15 5.39; C28 -2.34 2.31 2.99; H29 -2.29 1.99 4.04; H30 -3.41 2.44 2.73; H31 -1.84 3.30 2.90; O32 -1.74 1.36 2.13; N33 2.02 -0.45 1.99; H34 2.66 -0.80 2.71; H35 2.73 0.50 1.08; Hf(s) -2.04 1.30 0.00; Hf(s) 1.09 2.17 -0.04; Hf(s) -1.27 -1.86 -0.08; Hf(s) 1.86 -1.19 -0.02; N(s) -0.05 0.14 0.09; N(s) 3.08 0.93 -0.01"}}, "notes": ["Whatever has over nine atoms other than H is in a wider cell than the rest. Each energy is taken against its own cell's clean slab."], "run_times": ["a search for a fragment's poses with the learned potential PET-MAD (155 atoms): 2,022 s on 16 vCPUs (AMD EPYC).", "a search for a step's saddles with the learned potential PET-MAD (155 atoms): 1,490 s on 16 vCPUs (AMD EPYC).", "rev-vdW-DF2 search for a saddle and its ends in our DFT code, with the learned potential PET-MAD choosing the steps (155 atoms): 3,066 s on 16 vCPUs (Intel Xeon).", "rev-vdW-DF2 relaxation of a slab in our DFT code (120 atoms): 125 s on 16 vCPUs (AMD EPYC).", "a run of our DFT code that needed more memory, 2 runs (120 to 155 atoms): 345 to 447 s each on 16 vCPUs (AMD EPYC, Intel Xeon).", "rev-vdW-DF2 single point on a slab in our DFT code, with a search for lower electronic states, 2 runs (120 to 155 atoms): 641 to 1,102 s each on 32 vCPUs (AMD EPYC, Intel Xeon).", "r²SCAN+rVV10 single point on a slab in our DFT code, with a search for lower electronic states, 2 runs (120 to 155 atoms): 821 to 994 s each on 16 vCPUs (AMD EPYC, Intel Xeon).", "optB88-vdW single point on a slab in our DFT code, with a search for lower electronic states, 2 runs (120 to 155 atoms): 323 to 394 s each on 16 vCPUs (Intel Xeon).", "RPBE single point on a slab in our DFT code, with a search for lower electronic states, 2 runs (120 to 155 atoms): 200 to 226 s each on 16 vCPUs (AMD EPYC, Intel Xeon).", "rev-vdW-DF2 single point on a slab in our DFT code, with a search for lower electronic states (120 atoms): 122 s on 16 vCPUs (AMD EPYC).", "searches for saddles and their ends with a learned potential, and not DFT (155 atoms): 21 s on one shared H100.", "rev-vdW-DF2 force constants of an adsorbate by finite differences in our DFT code, 6 runs (155 atoms): 1,642 to 2,438 s each on 16 vCPUs (AMD EPYC, Intel Xeon)."]}